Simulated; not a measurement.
{"formula": "LiScPtAl", "space_group": "F-43m", "property": "optical response and colour of a metal", "method": {"name": "r²SCAN", "program": "dft", "known_error": "In our tests on 21 metals, its reflectance near 633 nm missed the measured one by 4 percentage points in the median, but by 19 to 28 in copper, TiN and AuAl₂, and in an earlier test by 38 in VN."}, "notes": ["The spectrum is that of independent particles, without local fields or spin–orbit coupling. The free electrons' damping isn't calculated, but taken as 0.1 eV. The transitions between bands are smeared by 0.1 eV, and their lifetimes, which would smooth peaks and dips, are left out.", "A reflectance is a flat surface's at normal incidence, and the colour is that of its mirror reflection in daylight. They and ε are means over polarisations. The film is free-standing and has that mean ε, and the sunlight is AM1.5G. The sphere is far smaller than the wavelength, and a value for a range is a mean over photon energy. The dip is the lowest clear local minimum from 390 to 750 nm, and its place is only rough.", "The lowest plasmon is taken as the first energy at which ε₁ rises through zero with an ε₂ under 2, or under 5 if that zero is sharp. The strongest peak of energy loss can lie far higher."], "values": {"unscreened_plasma_energy_of_free_electrons_eV": 4.15, "lowest_plasmon_eV": 4.98, "interband_onset_eV": null, "width_of_clear_window_above_plasmon_eV": 0.0, "reflectance_percent": {"450 nm": 49, "550 nm": 52, "633 nm": 36, "650 nm": 33}, "permittivity_at_633_nm": {"ε1": 16, "ε2": 1.8}, "dip_in_reflectance": {"wavelength_nm": 480, "reflectance_percent": 40}, "interband_ε2": {"0.5 eV": 19, "0.75 eV": 7.0, "1 eV": 4.0, "1.25 eV": 2.8, "1.5 eV": 2.2, "2 eV": 2.3, "3 eV": 15, "5 eV": 4.4}, "colour_CIELAB": {"L*": 74, "a*": -10, "b*": -1, "C*": 10}, "sunlight_absorbed_by_an_opaque_piece_percent": 54, "daylight_through_a_10_nm_film_percent": 27, "absorption_of_a_small_sphere_in_water_um2_per_um3": {"400 to 700 nm": 8.8, "700 to 1350 nm": 12}, "mean_interband_ε2_from_800_to_2500_nm": 5.5}, "structure": {"cell": {"a": 6.318}, "sites": [["Li", "4a", 0, 0, 0], ["Sc", "4c", 0.25, 0.25, 0.25], ["Pt", "4b", 0.5, 0.5, 0.5], ["Al", "4d", 0.75, 0.75, 0.75]], "relaxed_in": "r²SCAN", "starting_structure": "a calculated one from the Open Quantum Materials Database"}, "ground_state": {"method": "r²SCAN", "program": "dft", "energy_above_hull_meV_per_atom": 0, "magnetic_order": "none"}, "notes_on_the_results": {"notes": ["The mean ε₁ first rises through zero at 1.32 eV, but with an ε₂ of 3.3 that is too damped to count as a plasmon. With such a loss a zero counts only if its width is under a fifth of its energy, and this one's width is 0.28 eV, which depends on the assumed damping. The lowest zero that is sharp, or has little loss, is the plasmon at 4.98 eV.", "Up to 8 eV, the mean ε₂ of the transitions between bands has local peaks of 27 at 2.4 eV, 25 at 2.8 eV and 15 at 5.8 eV. It is already over 1 at 0.3 eV, the lowest energy that is looked at, so no onset is given. It is over 1 at the plasmon, so no clear window, in which it would stay under 1, opens there.", "Between 0.5 and 5 eV, a small sphere of it in water absorbs with its most prominent peak at 4.92 eV, where its cross-section for each volume is 85 μm² per μm³ and ε is −1.5 + 5.4i. The sphere's plasmon needs ε₁ near −3.5 and a small ε₂."]}, "run_times": {"this_property": ["r²SCAN single point with independent-particle optics (4 atoms, 1,024 k-points, 48 bands, k·p interpolation between the k-points): 24 s on 4 vCPUs (Intel Xeon)."]}}